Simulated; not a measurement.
{"material": "amorphous SiO₂/largely crystalline HfO₂ with an oxide layer of 75% Y and 25% Rb", "family": "dipole layers between amorphous silica and largely crystalline hafnia", "design": {"dopant": "Y", "codopant": "Rb", "share": 25}, "added_cations_1e14_per_cm2": {"Rb": 1.81, "Y": 5.44}, "method": "Learned potentials made this structure. NEP89 quenched the two films, and PET-MAD relaxed them, and then, with every mass set to 25 u, melted the middle of the stack at 5000 K, held it at 3200 K for 4.5 ps, cooled it to 1400 K in 9 ps and then to 100 K, and relaxed it. r²SCAN at 500 eV (PAW, Γ point, dipole correction) then relaxed it for up to 12 steps, towards 0.12 eV/Å. Atoms tagged 0 stayed where the potentials put them, and those tagged 2 moved as one body. The undoped stacks' and crystalline oxides' values were calculated beforehand in the DFT code, with the same PAW files. A threshold shift is the vacuum step of a blank, which is the same stack with a layer of HfO₂, less this stack's.", "check_against_measurements": "This method missed its check: for six elements, differences between mean shifts were 0.32 V off, where 0.25 was allowed and predicting no change gives 0.44. That supports a large change's direction, and not its size. The other quantities are unchecked. No measured shift was compared for Rb. Measured with Y alone, in other stacks: −0.14 V for 0.1 nm of its oxide, and −0.22 V for 0.7 nm (Zheng et al., IEEE Transactions on Electron Devices, 2022).", "limits": "There is no silicon channel, gate metal or fixed charge, and the layer was put at the interface by hand. The potentials have no explicit long-range electrostatics. PET-MAD's energies favour large dipoles more than r²SCAN's do, so it probably exaggerates differences between layers. The slab's free faces can set its gap. The melt's height is fixed by an assumed volume for each oxide, which the added thickness mostly repeats.", "note": "This is one small glass. Its step scatters from glass to glass by 0.6 to 1.2 V, depending on the layer, so only the mean of many is a prediction. A state's shares are as the DFT code divides it among the atoms, and another division would give other shares.", "zero_of_the_shifts": "The blank only adds HfO₂ to HfO₂, which should shift nothing, yet its vacuum step lies 0.26 ± 0.05 V from that of the stack with no layer, for an unknown cause. So the zero of these shifts is unsure by about that much, and those from the blank were mostly more negative than the measured ones.", "threshold_shift_of_all_cells_V": {"mean": -1.014, "standard_error": 0.09, "cells": 125, "mean_from_the_stack_with_no_layer": -0.749}, "r2SCAN": {"vacuum_step_hafnia_less_silica_eV": 0.242, "slab_gap_eV": 3.701, "highest_filled_state_shares": {"O": 0.95, "Si": 0.0, "Hf": 0.05, "Y": 0.0, "Rb": 0.0}, "lowest_empty_state_shares": {"O": 0.42, "Si": 0.01, "Hf": 0.5, "Y": 0.06, "Rb": 0.0}, "threshold_shift_V": -1.919, "largest_force_left_eV_per_angstrom": 0.08, "dopants": {"Rb": {"effective_coordination_number": 7.55, "oxygen_bond_angstrom": 3.038, "share_of_its_oxygens_on_Si": 0.82, "share_of_its_oxygens_on_Hf": 0.29}, "Y": {"effective_coordination_number": 4.94, "oxygen_bond_angstrom": 2.225, "share_of_its_oxygens_on_Si": 0.48, "share_of_its_oxygens_on_Hf": 0.57}}, "Si_O_Si_bridges": 42, "oxygens_on_one_Si": 12, "O_O_bonds": 0}, "structure_from_the_learned_potentials": {"cell_angstrom": [10.5, 10.5, 29.0], "elements": "O O O O Si O O Si Si Si O O Si O O O O Si Si O O O O O Si Si O Si O O O O O Si Si Si O Si Si Si Si O O O O O O Si O O O O O O O O O O Si Si Si O O Si O O Si O O O Si O O O Hf O O Hf O O O Hf O O Hf O Hf Hf O O O O Hf Hf Hf O O O Hf Hf O O O O O O O Hf Hf Hf Hf O O Hf Hf O O O O Hf O O Hf Hf O Hf O Hf O O O Hf O O O O O O Hf O O O O O O Y O Rb O Y O Rb Y Y O Y O O O Y O O", "tags": "010010111110011101101110100110101000000001110010011010100001000001101110212112121222212221121112211222222211111112221111121121121212121222221211111111111111111111", "positions_angstrom": [[6.782, 2.084, 7.386], [9.53, 8.779, 10.472], [2.41, 1.189, 8.183], [6.141, 0.869, 5.146], [1.561, 8.896, 13.987], [6.708, 7.78, 6.414], [4.985, 7.514, 11.875], [9.006, 2.483, 10.946], [10.021, 4.893, 9.605], [5.869, 2.205, 16.421], [2.394, 3.065, 11.992], [4.824, 8.987, 5.267], [7.979, 6.825, 6.832], [5.006, 2.561, 11.767], [4.952, 5.884, 9.885], [0.875, 4.461, 10.404], [10.348, 5.186, 8.068], [2.21, 0.367, 9.635], [8.649, 7.558, 9.8], [9.706, 1.882, 7.788], [0.895, 0.274, 10.608], [4.482, 1.879, 17.236], [9.516, 6.267, 10.267], [5.014, 4.557, 7.583], [6.203, 1.552, 11.317], [10.426, 5.354, 6.452], [1.465, 5.712, 6.0], [0.933, 3.835, 11.929], [2.279, 9.304, 9.142], [2.702, 5.34, 8.278], [8.922, 3.73, 9.91], [10.083, 3.88, 5.896], [10.214, 2.741, 11.986], [9.359, 0.531, 8.622], [7.016, 2.098, 5.773], [4.957, 0.007, 5.874], [5.346, 5.989, 5.324], [6.513, 0.741, 8.243], [1.21, 9.049, 7.906], [5.143, 7.518, 5.934], [9.977, 2.309, 6.242], [7.141, 7.414, 10.37], [9.366, 10.471, 12.516], [0.814, 4.948, 13.03], [9.336, 6.486, 5.957], [7.905, 10.429, 8.261], [3.342, 1.039, 10.566], [2.366, 6.455, 7.151], [0.948, 1.643, 5.907], [6.154, 0.244, 12.227], [6.125, 1.217, 9.741], [7.331, 5.355, 7.022], [9.07, 8.943, 16.573], [8.602, 1.874, 5.433], [3.732, 3.564, 9.724], [1.222, 7.476, 7.696], [6.362, 3.542, 5.373], [3.753, 7.246, 6.797], [2.174, 0.802, 6.587], [5.963, 6.498, 11.088], [5.979, 4.816, 6.302], [10.334, 9.829, 8.181], [5.356, 10.391, 7.472], [4.13, 4.898, 8.899], [1.809, 9.721, 6.559], [3.212, 8.921, 14.001], [3.587, 2.602, 10.994], [3.577, 0.885, 5.766], [9.132, 1.118, 10.101], [6.593, 5.431, 12.102], [10.379, 9.773, 11.526], [8.545, 7.534, 8.152], [7.65, 5.598, 22.028], [7.876, 5.545, 17.801], [2.398, 6.717, 22.324], [6.033, 1.553, 14.968], [3.378, 3.557, 19.028], [9.4, 1.465, 22.326], [0.887, 4.234, 19.366], [7.648, 8.124, 21.836], [6.846, 9.231, 14.558], [4.148, 4.133, 23.424], [4.14, 2.877, 21.841], [5.899, 8.09, 23.787], [2.398, 1.468, 22.326], [8.78, 3.305, 19.101], [5.9, 6.716, 22.319], [4.148, 9.382, 23.422], [2.401, 5.283, 23.854], [7.352, 9.765, 19.244], [5.71, 6.43, 15.404], [0.645, 8.123, 21.838], [5.828, 8.628, 19.299], [5.94, 5.546, 17.299], [4.161, 5.22, 19.854], [5.902, 5.282, 23.848], [0.647, 2.874, 21.843], [5.939, 1.594, 20.122], [4.167, 1.66, 19.238], [5.9, 1.466, 22.324], [9.399, 2.838, 23.796], [2.396, 8.09, 23.794], [5.899, 0.03, 23.851], [2.4, 0.032, 23.852], [4.148, 0.351, 22.032], [7.648, 2.874, 21.84], [3.959, 5.763, 17.819], [2.017, 4.386, 17.543], [7.874, 4.885, 19.711], [0.608, 6.418, 19.407], [2.327, 9.424, 18.563], [8.477, 6.704, 14.779], [2.277, 1.315, 20.005], [0.648, 9.379, 23.423], [7.649, 9.378, 23.421], [9.4, 0.028, 23.852], [0.754, 5.963, 17.441], [0.969, 10.096, 14.857], [5.713, 6.752, 20.15], [7.84, 1.163, 19.293], [8.944, 4.128, 14.932], [7.65, 0.349, 22.034], [10.281, 10.478, 16.483], [7.528, 7.989, 15.907], [9.398, 8.087, 23.79], [0.483, 2.231, 19.277], [3.026, 8.434, 17.104], [7.65, 4.132, 23.421], [5.945, 4.425, 19.159], [9.398, 5.281, 23.85], [2.529, 6.391, 20.162], [0.65, 4.13, 23.427], [1.456, 0.377, 17.634], [5.898, 2.841, 23.792], [0.739, 2.92, 17.174], [0.65, 0.347, 22.033], [0.651, 5.596, 22.034], [2.398, 2.841, 23.798], [9.401, 6.715, 22.321], [4.14, 8.126, 21.838], [9.516, 1.137, 17.989], [4.148, 5.6, 22.033], [9.551, 1.259, 20.334], [6.112, 3.855, 16.153], [6.208, 7.754, 17.559], [7.135, 5.066, 14.174], [2.323, 4.918, 15.635], [2.268, 6.923, 11.045], [0.799, 8.333, 19.009], [8.935, 3.001, 16.762], [9.268, 6.294, 20.176], [2.697, 1.872, 14.869], [5.173, 9.107, 13.182], [0.102, 5.634, 14.972], [1.303, 7.436, 14.638], [7.85, 0.663, 13.868], [7.606, 2.304, 11.797], [9.231, 1.258, 15.39], [7.073, 1.819, 17.456], [3.282, 6.945, 15.708], [4.296, 9.964, 19.15], [0.983, 8.917, 12.425]]}, "structure_after_r2SCAN": {"cell_angstrom": [10.5, 10.5, 29.0], "elements": "O O O O Si O O Si Si Si O O Si O O O O Si Si O O O O O Si Si O Si O O O O O Si Si Si O Si Si Si Si O O O O O O Si O O O O O O O O O O Si Si Si O O Si O O Si O O O Si O O O Hf O O Hf O O O Hf O O Hf O Hf Hf O O O O Hf Hf Hf O O O Hf Hf O O O O O O O Hf Hf Hf Hf O O Hf Hf O O O O Hf O O Hf Hf O Hf O Hf O O O Hf O O O O O O Hf O O O O O O Y O Rb O Y O Rb Y Y O Y O O O Y O O", "tags": "010010111110011101101110100110101000000001110010011010100001000001101110212112121222212221121112211222222211111112221111121121121212121222221211111111111111111111", "positions_angstrom": [[6.782, 2.084, 7.386], [9.523, 8.804, 10.425], [2.41, 1.189, 8.183], [6.141, 0.869, 5.146], [1.625, 8.989, 13.813], [6.708, 7.78, 6.414], [5.026, 7.471, 11.889], [8.976, 2.507, 10.925], [10.009, 4.9, 9.603], [5.966, 2.431, 16.241], [2.376, 3.058, 11.96], [4.824, 8.987, 5.267], [7.979, 6.825, 6.832], [4.986, 2.519, 11.771], [4.944, 5.917, 9.843], [0.87, 4.435, 10.353], [10.348, 5.186, 8.068], [2.2, 0.374, 9.62], [8.651, 7.569, 9.795], [9.706, 1.882, 7.788], [0.843, 0.34, 10.513], [4.604, 2.054, 17.058], [9.521, 6.281, 10.263], [5.014, 4.557, 7.583], [6.193, 1.523, 11.322], [10.426, 5.354, 6.452], [1.465, 5.712, 6.0], [0.924, 3.84, 11.89], [2.28, 9.309, 9.137], [2.702, 5.34, 8.278], [8.888, 3.757, 9.891], [10.083, 3.88, 5.896], [10.187, 2.766, 11.959], [9.359, 0.531, 8.622], [7.016, 2.098, 5.773], [4.957, 0.007, 5.874], [5.346, 5.989, 5.324], [6.513, 0.741, 8.243], [1.21, 9.049, 7.906], [5.143, 7.518, 5.934], [9.977, 2.309, 6.242], [7.135, 7.439, 10.336], [9.378, 10.485, 12.456], [0.828, 5.005, 12.933], [9.336, 6.486, 5.957], [7.905, 10.429, 8.261], [3.326, 1.03, 10.555], [2.366, 6.455, 7.151], [0.948, 1.643, 5.907], [6.186, 0.2, 12.202], [6.105, 1.216, 9.733], [7.331, 5.355, 7.022], [9.256, 8.974, 16.444], [8.602, 1.874, 5.433], [3.753, 3.56, 9.722], [1.222, 7.476, 7.696], [6.362, 3.542, 5.373], [3.753, 7.246, 6.797], [2.174, 0.802, 6.587], [5.976, 6.492, 11.041], [5.979, 4.816, 6.302], [10.334, 9.829, 8.181], [5.356, 10.391, 7.472], [4.13, 4.898, 8.899], [1.809, 9.721, 6.559], [3.274, 8.999, 13.811], [3.58, 2.587, 10.984], [3.577, 0.885, 5.766], [9.085, 1.146, 10.079], [6.636, 5.374, 11.966], [10.379, 9.81, 11.455], [8.545, 7.534, 8.152], [7.636, 5.846, 21.794], [7.865, 5.882, 17.57], [2.384, 6.965, 22.091], [6.155, 1.785, 14.791], [3.431, 3.76, 18.84], [9.386, 1.714, 22.092], [0.96, 4.576, 19.217], [7.634, 8.372, 21.602], [6.984, 9.37, 14.586], [4.134, 4.382, 23.191], [4.126, 3.125, 21.608], [5.884, 8.338, 23.554], [2.384, 1.717, 22.092], [8.882, 3.586, 18.838], [5.886, 6.964, 22.086], [4.133, 9.631, 23.189], [2.387, 5.531, 23.62], [7.402, 9.966, 18.964], [5.698, 6.613, 15.182], [0.631, 8.372, 21.604], [5.867, 8.846, 19.108], [5.918, 5.77, 17.103], [4.167, 5.439, 19.664], [5.887, 5.53, 23.614], [0.632, 3.123, 21.61], [5.953, 1.809, 19.877], [4.165, 1.848, 19.031], [5.885, 1.714, 22.09], [9.385, 3.087, 23.562], [2.382, 8.339, 23.56], [5.884, 0.278, 23.617], [2.385, 0.28, 23.618], [4.134, 0.6, 21.798], [7.634, 3.122, 21.606], [3.949, 5.918, 17.605], [2.068, 4.597, 17.38], [7.917, 5.146, 19.45], [0.618, 6.711, 19.154], [2.46, 9.522, 18.268], [8.498, 6.793, 14.627], [2.248, 1.592, 19.797], [0.634, 9.627, 23.189], [7.635, 9.627, 23.187], [9.385, 0.277, 23.619], [0.729, 6.136, 17.202], [1.008, 10.178, 14.657], [5.7, 6.975, 19.927], [7.864, 1.352, 19.07], [8.991, 4.216, 14.764], [7.635, 0.597, 21.8], [10.435, 10.542, 16.395], [7.678, 8.071, 15.87], [9.384, 8.336, 23.557], [0.484, 2.601, 19.234], [3.195, 8.46, 16.901], [7.636, 4.38, 23.187], [5.981, 4.68, 18.966], [9.383, 5.53, 23.616], [2.553, 6.69, 19.906], [0.635, 4.379, 23.193], [1.775, 0.433, 17.196], [5.883, 3.09, 23.558], [0.863, 3.057, 17.135], [0.635, 0.596, 21.799], [0.636, 5.844, 21.8], [2.383, 3.089, 23.564], [9.386, 6.963, 22.087], [4.126, 8.374, 21.604], [9.679, 1.246, 17.856], [4.134, 5.848, 21.799], [9.51, 1.552, 20.137], [6.102, 4.075, 15.975], [6.201, 7.959, 17.383], [7.171, 5.135, 14.057], [2.332, 5.019, 15.457], [2.327, 6.882, 11.117], [0.784, 8.604, 18.636], [9.14, 3.066, 16.558], [9.285, 6.556, 19.937], [2.793, 1.883, 14.798], [5.317, 9.039, 13.232], [0.091, 5.791, 14.837], [1.362, 7.518, 14.43], [7.926, 0.745, 13.842], [7.583, 2.315, 11.774], [9.403, 1.316, 15.263], [7.208, 2.058, 17.236], [3.33, 7.002, 15.458], [4.341, 10.171, 18.941], [1.045, 8.976, 12.258]]}, "run_times": ["melt and quench of 2 cells with the learned potential PET-MAD, 64 runs (162 atoms): 2,376 to 4,956 s each on 4 vCPUs (AMD EPYC, Intel Xeon).", "r²SCAN relaxation, 126 runs (162 atoms): 130 to 880 s each on 16 vCPUs (AMD EPYC, Intel Xeon).", "HSE06 single point, 4 runs (162 atoms): 788 to 1,684 s each on 16 vCPUs (Intel Xeon)."]}